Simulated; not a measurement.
{"material": "Cd(0001) on LiTaO₃(11−20) (lithium niobate structure)", "family": "metal films on oxides and halides", "design": {"metal": "Cd(0001)", "substrate": "LiTaO3(11-20)"}, "interface": "Cd(0001) on LiTaO₃(11−20) (lithium niobate structure)", "metal_structure": "hcp", "model": "A clean film on a clean face, at 0 K. It is strained to a common cell with at least six of its atoms to a layer, and never to a smaller one or a multiple of that, even where the two lattices match, so it usually meets the face at many different sites. The work of adhesion is the work to part them, or twice the metal's surface energy if that is less. The contact angle follows from it by the Young–Dupré equation.", "method": "r²SCAN+rVV10 with PAW, in the DFT code. The learned potential PET-MAD searched for the face's reconstruction and the film's placing, and DFT relaxed the lowest that it found, with the ceramic's lower half held and the film's outer layers rigid. There is no dipole correction. The search had left different reconstructions on the slab's top and its underside, and the film was laid on each. The first is the top's, and the second is the underside's, copied to the top. The work is counted from the more stable interface, which is the second, to the lower of the two bare slabs and of the two free films. The structures, the distances and the work before the sides relax are that interface's. The ceramic's surface energy is that of a slab with the lower of those two reconstructions on both sides, by r²SCAN+rVV10, with its own PAW datasets and a smooth cutoff centred on 540 eV. Each material's crystal, the ceramic's surface energy and the metal's were calculated once beforehand, and aren't among this design's timed runs. The crystals are from the DFT code, and a surface energy whose method isn't given above is from the DFT code.", "check_against_measurements": {"summary": "The work of adhesion was compared with published wetting, mostly read at second hand (Harding 1970, Ogino 1973, Li 1992, Gladkikh 2015, and others). Nearly all is of liquid drops, whose works were divided by 0.78, the median ratio of the liquids' measured tensions to the calculated surface energies. On 46 pairs, changes were 0.73 J/m² off, against 0.84 for predicting none, but changes of substrate alone were no better than predicting none, and Fe, Co and Ni on silica came out about 1 J/m² too low. So the least change is supported only for a change of metal. A single contact angle, fitted to all pairs, does better, at 0.60. Pairs that reacted in the laboratory were left out, though some are allowed here, such as Ti on MgO. The angle was not scored, and the height and the barrier are unchecked. Three pairs that were found later, on Y₂O₃ and BaTiO₃, were missed by 0.4 to 0.6 J/m², and leave those figures nearly as they are. Only 16 of the listed crystals were compared, so the rest are unchecked, as are films of Sb, Bi and compounds.", "properties": {"work of adhesion": {"bar": "missed, with an error in a change of 0.73 J/m² where at most 0.45 was allowed, and 73% of signs right where 80% were needed", "least_change_taken_as_resolved": "0.8 J/m²"}}, "failed": {"a work of adhesion's change between two substrates": "an error in a change of 0.68 J/m², against a bar of 0.45 and 0.60 for predicting no change"}}, "warnings": ["There is no Hubbard U, and no spin unless the metal is a magnet, so electrons that pass to the oxide's cations are poorly described."], "caution": "Some of these results are doubtful; see the notes after them.", "work_of_adhesion_J_per_m2": 0.4, "work_to_part_J_per_m2": 0.4, "work_to_part_before_sides_relax_J_per_m2": 0.52, "work_to_part_by_PET_MAD_J_per_m2": 0.24, "given_back_as_sides_relax_J_per_m2": {"film": 0.07, "ceramic": 0.05}, "contact_angle_degrees": 98, "metal_surface_energy_J_per_m2": 0.46, "ceramic_surface_energy_mean_of_both_faces_J_per_m2": 1.48, "first_layer_above_highest_ceramic_atom_angstrom": 2.24, "first_layer_to_nearest_ceramic_atom": {"Cd–O": {"least_angstrom": 2.43, "mean_angstrom": 3.51, "film_atoms": 11, "film_atoms_near_the_least": 2, "near_means_within_angstrom": 0.35}, "Cd–Li": {"least_angstrom": 2.73, "mean_angstrom": 3.43, "film_atoms": 11, "film_atoms_near_the_least": 3, "near_means_within_angstrom": 0.35}, "Cd–Ta": {"least_angstrom": 3.77, "mean_angstrom": 4.65, "film_atoms": 11, "film_atoms_near_the_least": 2, "near_means_within_angstrom": 0.35}}, "in_the_top_angstrom_of_a_cell_of_the_bare_face": "1 Li and 2 O, for the reconstruction under the film", "area_angstrom2": 81.3, "film_principal_strains": [0.0228, -0.0533], "angle_as_laid_between_film_shortest_in_plane_bond_and_face_shortest_repeat_degrees": 13.1, "k_mesh": [4, 3, 1], "electron_barrier_with_HSE06_edges_eV": 1.2, "ceramic_HSE06_gap_on_its_mesh_eV": 5.5, "barrier_range_over_the_middle_atoms_eV": 0.69, "barrier_definition": "The bulk's HSE06 conduction edge, lined up on the electrostatic potential at the slab's middle atoms, less the slab's r²SCAN+rVV10 Fermi level. The range is the span of those atoms' line-ups. That span is between single sites of a thin, relaxed slab, and isn't the mean's error. In 173 test designs the innermost atoms alone moved the mean by at most about 0.25 eV.", "crystals": ["LiTaO₃ is indexed in R3c, with a = 5.116 Å, c = 13.763 Å, as DFT relaxed it. It started from the Crystallography Open Database's entry 2101846, which PET-MAD relaxed first."], "structure_relaxed_by_PET_MAD": {"cell_angstrom": [[-7.479, 0.0, 0.0], [-0.963, -10.87, 0.0], [0.0, 0.0, 33.609]], "elements": ["O", "O", "O", "O", "O", "O", "Li", "Li", "Li", "Li", "Ta", "Ta", "Ta", "Ta", "O", "O", "O", "O", "O", "O", "O", "O", "O", "O", "O", "O", "Li", "Li", "Li", "Li", "Ta", "Ta", "Ta", "Ta", "O", "O", "O", "O", "O", "O", "O", "O", "O", "O", "O", "O", "Li", "Li", "Li", "Li", "Ta", "Ta", "Ta", "Ta", "O", "O", "O", "O", "O", "O", "O", "O", "O", "O", "O", "O", "Li", "Li", "Li", "Li", "Ta", "Ta", "Ta", "Ta", "O", "O", "O", "O", "O", "O", "Cd", "Cd", "Cd", "Cd", "Cd", "Cd", "Cd", "Cd", "Cd", "Cd", "Cd", "Cd", "Cd", "Cd", "Cd", "Cd", "Cd", "Cd", "Cd", "Cd", "Cd", "Cd", "Cd", "Cd", "Cd", "Cd", "Cd", "Cd", "Cd", "Cd", "Cd", "Cd", "Cd", "Cd", "Cd", "Cd", "Cd", "Cd", "Cd", "Cd", "Cd", "Cd", "Cd", "Cd"], "positions_angstrom": [[-5.947, -5.289, 5.868], [-6.428, -10.724, 5.868], [-0.573, -0.55, 6.548], [-1.054, -5.984, 6.548], [-7.687, -3.07, 6.185], [-8.168, -8.505, 6.185], [-6.702, -1.518, 5.5], [-7.184, -6.953, 5.5], [-4.035, -0.266, 7.16], [-4.516, -5.701, 7.16], [-1.447, -2.094, 7.436], [-1.928, -7.529, 7.436], [-7.146, -4.715, 7.097], [-7.628, -10.15, 7.097], [-3.223, -1.953, 7.128], [-3.704, -7.388, 7.128], [-5.798, -0.723, 8.332], [-6.279, -6.158, 8.332], [-1.393, -3.904, 8.319], [-1.874, -9.339, 8.319], [-1.125, -1.261, 9.078], [-1.606, -6.696, 9.078], [-6.229, -3.633, 8.541], [-6.71, -9.068, 8.541], [-3.891, -4.957, 9.152], [-4.372, -10.392, 9.152], [-4.778, -2.41, 8.436], [-5.259, -7.844, 8.436], [-7.641, -2.754, 9.97], [-8.123, -8.188, 9.97], [-5.816, -5.142, 9.916], [-6.298, -10.577, 9.916], [-2.151, -4.906, 9.919], [-2.632, -10.341, 9.919], [-7.619, -4.917, 10.551], [-8.1, -10.352, 10.551], [-2.277, -3.256, 10.812], [-2.758, -8.691, 10.812], [-4.955, -1.325, 10.868], [-5.447, -6.762, 10.879], [-5.209, -4.039, 11.465], [-5.702, -9.477, 11.485], [-2.047, -0.524, 11.515], [-2.533, -5.963, 11.515], [-7.378, -2.196, 11.838], [-7.867, -7.629, 11.86], [-7.347, -0.025, 12.384], [-7.838, -5.472, 12.383], [-5.527, -10.56, 13.962], [-5.063, -5.124, 14.037], [-1.897, -2.207, 12.405], [-2.394, -7.645, 12.409], [-5.532, -2.425, 12.374], [-6.014, -7.855, 12.388], [-3.641, -2.239, 13.186], [-4.132, -7.686, 13.203], [-5.997, -0.905, 13.766], [-6.484, -6.35, 13.794], [-1.362, -3.974, 13.283], [-1.864, -9.416, 13.282], [-1.144, -1.216, 14.04], [-1.65, -6.629, 14.047], [-5.968, -3.422, 14.058], [-6.471, -8.865, 14.075], [-3.448, -4.625, 15.252], [-3.962, -10.114, 15.232], [-4.205, -2.915, 15.046], [-4.762, -8.411, 15.146], [-7.182, -4.419, 17.015], [-7.58, -9.817, 16.93], [-7.408, -7.461, 15.181], [-6.847, -1.996, 15.203], [-1.682, -4.823, 14.923], [-2.189, -10.287, 14.913], [-8.048, -5.872, 16.205], [-7.542, -0.426, 16.193], [-0.687, -3.325, 15.81], [-1.256, -8.765, 15.794], [-5.473, -2.247, 16.407], [-6.14, -7.793, 16.487], [-5.966, -10.168, 19.72], [-8.168, -12.119, 19.617], [-7.764, -15.06, 19.87], [-7.314, -18.087, 18.713], [-10.816, -11.094, 19.365], [-10.474, -14.036, 19.347], [-9.924, -17.018, 19.392], [-8.583, -9.06, 19.739], [-13.128, -13.063, 18.555], [-12.649, -16.026, 19.306], [-12.229, -18.972, 19.612], [-6.986, -8.838, 22.469], [-9.22, -10.842, 22.48], [-8.803, -13.79, 22.495], [-8.377, -16.784, 22.414], [-11.847, -9.859, 22.438], [-11.437, -12.82, 22.285], [-11.005, -15.772, 22.329], [-10.592, -18.733, 22.438], [-6.577, -11.836, 22.46], [-6.143, -14.784, 22.398], [-13.221, -17.74, 22.429], [-5.939, -10.078, 25.323], [-8.154, -12.055, 25.323], [-7.737, -15.019, 25.323], [-7.32, -17.984, 25.323], [-10.786, -11.066, 25.323], [-10.369, -14.031, 25.323], [-9.952, -16.996, 25.323], [-8.572, -9.09, 25.323], [-13.001, -13.043, 25.323], [-12.584, -16.007, 25.323], [-12.167, -18.972, 25.323], [-6.956, -8.761, 28.109], [-9.171, -10.737, 28.109], [-8.753, -13.702, 28.109], [-8.336, -16.666, 28.109], [-11.803, -9.749, 28.109], [-11.386, -12.714, 28.109], [-10.968, -15.678, 28.109], [-10.551, -18.642, 28.109], [-6.539, -11.725, 28.109], [-6.121, -14.69, 28.109], [-13.183, -17.654, 28.109]]}, "structure_relaxed_by_DFT": {"cell_angstrom": [[-7.479, 0.0, 0.0], [-0.963, -10.87, 0.0], [0.0, 0.0, 33.609]], "elements": ["O", "O", "O", "O", "O", "O", "Li", "Li", "Li", "Li", "Ta", "Ta", "Ta", "Ta", "O", "O", "O", "O", "O", "O", "O", "O", "O", "O", "O", "O", "Li", "Li", "Li", "Li", "Ta", "Ta", "Ta", "Ta", "O", "O", "O", "O", "O", "O", "O", "O", "O", "O", "O", "O", "Li", "Li", "Li", "Li", "Ta", "Ta", "Ta", "Ta", "O", "O", "O", "O", "O", "O", "O", "O", "O", "O", "O", "O", "Li", "Li", "Li", "Li", "Ta", "Ta", "Ta", "Ta", "O", "O", "O", "O", "O", "O", "Cd", "Cd", "Cd", "Cd", "Cd", "Cd", "Cd", "Cd", "Cd", "Cd", "Cd", "Cd", "Cd", "Cd", "Cd", "Cd", "Cd", "Cd", "Cd", "Cd", "Cd", "Cd", "Cd", "Cd", "Cd", "Cd", "Cd", "Cd", "Cd", "Cd", "Cd", "Cd", "Cd", "Cd", "Cd", "Cd", "Cd", "Cd", "Cd", "Cd", "Cd", "Cd", "Cd", "Cd"], "positions_angstrom": [[-5.947, -5.289, 5.868], [-6.428, -10.724, 5.868], [-0.573, -0.55, 6.548], [-1.054, -5.984, 6.548], [-7.687, -3.07, 6.185], [-8.168, -8.505, 6.185], [-6.702, -1.518, 5.5], [-7.184, -6.953, 5.5], [-4.035, -0.266, 7.16], [-4.516, -5.701, 7.16], [-1.447, -2.094, 7.436], [-1.928, -7.529, 7.436], [-7.146, -4.715, 7.097], [-7.628, -10.15, 7.097], [-3.223, -1.953, 7.128], [-3.704, -7.388, 7.128], [-5.798, -0.723, 8.332], [-6.279, -6.158, 8.332], [-1.393, -3.904, 8.319], [-1.874, -9.339, 8.319], [-1.125, -1.261, 9.078], [-1.606, -6.696, 9.078], [-6.229, -3.633, 8.541], [-6.71, -9.068, 8.541], [-3.891, -4.957, 9.152], [-4.372, -10.392, 9.152], [-4.778, -2.41, 8.436], [-5.259, -7.844, 8.436], [-7.641, -2.754, 9.97], [-8.123, -8.188, 9.97], [-5.816, -5.142, 9.916], [-6.298, -10.577, 9.916], [-2.151, -4.906, 9.919], [-2.632, -10.341, 9.919], [-7.619, -4.917, 10.551], [-8.1, -10.352, 10.551], [-2.277, -3.256, 10.812], [-2.758, -8.691, 10.812], [-4.959, -1.339, 10.84], [-5.448, -6.776, 10.846], [-5.214, -4.04, 11.451], [-5.704, -9.478, 11.464], [-2.038, -0.521, 11.504], [-2.523, -5.959, 11.503], [-7.385, -2.196, 11.823], [-7.872, -7.638, 11.836], [-7.376, -0.026, 12.392], [-7.859, -5.466, 12.39], [-5.546, -10.566, 14.05], [-5.078, -5.138, 14.074], [-1.896, -2.207, 12.41], [-2.388, -7.644, 12.411], [-5.541, -2.419, 12.369], [-6.021, -7.85, 12.378], [-3.653, -2.231, 13.17], [-4.141, -7.668, 13.177], [-6.013, -0.92, 13.745], [-6.508, -6.356, 13.747], [-1.379, -3.97, 13.279], [-1.872, -9.407, 13.289], [-1.164, -1.198, 14.013], [-1.66, -6.623, 14.014], [-5.982, -3.437, 14.027], [-6.468, -8.87, 14.049], [-3.462, -4.63, 15.254], [-3.951, -10.09, 15.26], [-4.179, -2.9, 15.065], [-4.708, -8.358, 15.174], [-7.246, -4.467, 17.037], [-7.692, -9.896, 17.037], [-7.378, -7.474, 15.196], [-6.836, -2.025, 15.218], [-1.699, -4.834, 14.92], [-2.187, -10.288, 14.922], [-8.064, -5.887, 16.175], [-7.547, -0.454, 16.172], [-0.691, -3.341, 15.81], [-1.215, -8.787, 15.815], [-5.453, -2.242, 16.382], [-6.056, -7.682, 16.43], [-5.929, -10.121, 19.478], [-8.157, -12.09, 19.445], [-7.706, -15.039, 19.708], [-7.281, -18.041, 18.802], [-10.786, -11.078, 19.25], [-10.401, -14.03, 19.232], [-9.908, -17.003, 19.298], [-8.551, -9.058, 19.615], [-13.05, -13.038, 18.656], [-12.59, -16.008, 19.157], [-12.158, -18.969, 19.397], [-6.983, -8.822, 22.268], [-9.213, -10.818, 22.234], [-8.803, -13.767, 22.264], [-8.374, -16.756, 22.219], [-11.843, -9.834, 22.174], [-11.432, -12.789, 22.114], [-11.003, -15.748, 22.118], [-10.603, -18.704, 22.215], [-6.568, -11.81, 22.202], [-6.132, -14.759, 22.22], [-13.231, -17.721, 22.153], [-5.964, -10.1, 24.973], [-8.179, -12.077, 24.973], [-7.762, -15.041, 24.973], [-7.344, -18.006, 24.973], [-10.811, -11.089, 24.973], [-10.394, -14.053, 24.973], [-9.977, -17.018, 24.973], [-8.597, -9.112, 24.973], [-13.026, -13.065, 24.973], [-12.609, -16.029, 24.973], [-12.192, -18.994, 24.973], [-6.981, -8.783, 27.759], [-9.196, -10.759, 27.759], [-8.778, -13.724, 27.759], [-8.361, -16.688, 27.759], [-11.828, -9.771, 27.759], [-11.411, -12.736, 27.759], [-10.993, -15.7, 27.759], [-10.576, -18.665, 27.759], [-6.564, -11.747, 27.759], [-6.146, -14.712, 27.759], [-13.208, -17.676, 27.759]]}, "notes_on_the_results": {"warnings": ["The ceramic's top, from which the height is taken, is at its highest Li, and 0.24 Å above the bare face's. Of the atoms in its outer 1 Å, 2 of 2 Li have risen by 0.24 Å. The rest have kept their heights within 0.1 Å.", "The face's reconstructions come from short searches, so the film or the bare face may prefer yet another."]}, "run_times": ["search of a film's placings with PET-MAD (124 atoms): 201 s on 16 vCPUs (AMD EPYC).", "r²SCAN+rVV10 relaxation of a slab, 5 runs (44 to 124 atoms): 124 to 2,556 s each on 16 vCPUs (AMD EPYC, Intel Xeon).", "r²SCAN+rVV10 single point of a bare slab, 2 runs (80 atoms): 59 to 94 s each on 16 vCPUs (Intel Xeon).", "r²SCAN+rVV10 single point of a bare film in the DFT code, 2 runs (44 atoms): 70 to 86 s each on 16 vCPUs (Intel Xeon).", "r²SCAN+rVV10 single point of a joined cell, 2 runs (124 atoms): 165 to 339 s each on 16 vCPUs (AMD EPYC, Intel Xeon).", "r²SCAN+rVV10 single point of a crystal (10 atoms): 14 s on 16 vCPUs (Intel Xeon).", "HSE06 single point of a crystal (10 atoms): 11 s on 16 vCPUs (AMD EPYC).", "search of a film's placings with PET-MAD (124 atoms): 136 s on 16 vCPUs (AMD EPYC).", "r²SCAN+rVV10 relaxation of a joined cell (124 atoms): 1,826 s on 16 vCPUs (Intel Xeon).", "r²SCAN+rVV10 relaxation of a bare slab, 2 runs (80 atoms): 435 to 773 s each on 16 vCPUs (Intel Xeon).", "r²SCAN+rVV10 relaxation of a bare film in the DFT code, 2 runs (44 atoms): 130 to 774 s each on 16 vCPUs (AMD EPYC, Intel Xeon)."]}